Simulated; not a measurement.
{"material": "amorphous Al₄₆Si₃₈Hf₁₆ oxide", "nominal_atomic_percent": {"Al": 16.61, "Hf": 5.78, "O": 63.9, "Si": 13.72}, "how_its_cells_were_made": "The learned potential PET-MAD-S 1.6 cooled 6 melts of about 99 atoms (starting temperature 3800 to 4300 K) at 83 to 94 K/ps, with its pressure corrected to DFT's, to 45% of their starting temperature, and then to 300 K in a few ps. VASP, in r²SCAN+rVV10 without spin, then relaxed each glass's atoms and volume at 0 K. Springs kept the hot anions from pairing. So fast a quench leaves more disorder than a real glass has, and the composition may really crystallise or unmix.", "cell": "Number 4 of 6. One cell's values scatter about the glass's.", "atoms_in_the_cell": {"Al": 16, "Hf": 6, "O": 64, "Si": 14}, "structure": {"method": "A learned potential's quench, last relaxed in r²SCAN+rVV10 by our DFT code.", "cubic_cell_side_angstrom": 10.736, "positions_angstrom": {"Al": [[2.3, 8.45, 0.49], [0.88, 7.98, 6.68], [6.43, 10.43, 0.86], [3.4, 4.0, 7.94], [8.63, 7.78, 7.5], [0.52, 2.51, 0.68], [2.49, 4.62, 0.33], [2.94, 1.83, 9.99], [10.31, 8.25, 9.49], [0.62, 3.12, 6.36], [2.73, 2.92, 2.58], [3.28, 8.24, 4.89], [8.85, 3.51, 4.47], [6.19, 3.11, 6.28], [7.07, 8.23, 10.1], [10.1, 5.31, 10.63]], "Hf": [[8.66, 3.85, 7.85], [4.55, 6.65, 10.2], [8.11, 0.6, 9.51], [5.73, 1.67, 2.93], [5.8, 6.13, 7.18], [5.9, 3.14, 10.3]], "O": [[8.57, 7.88, 9.25], [1.13, 1.75, 9.75], [8.18, 2.75, 3.05], [7.41, 0.62, 2.14], [10.52, 2.68, 4.79], [7.28, 5.59, 2.72], [4.09, 2.81, 9.11], [6.33, 5.5, 5.27], [0.06, 6.45, 9.41], [9.29, 5.16, 4.45], [2.57, 2.77, 0.71], [10.7, 7.13, 5.49], [9.79, 0.68, 3.23], [1.86, 6.91, 7.6], [2.7, 4.83, 2.16], [3.56, 0.27, 10.02], [2.36, 6.34, 10.33], [1.16, 0.5, 4.78], [8.74, 6.07, 7.0], [7.14, 7.94, 6.58], [5.23, 10.43, 2.14], [3.6, 1.3, 2.81], [5.38, 2.85, 1.52], [4.82, 5.9, 3.19], [7.88, 9.72, 0.12], [5.92, 1.59, 7.11], [3.45, 0.98, 5.85], [3.66, 9.62, 3.97], [6.07, 7.23, 8.88], [6.13, 10.11, 5.61], [4.35, 4.78, 0.01], [4.17, 5.67, 8.24], [1.43, 0.34, 7.48], [4.47, 3.74, 6.49], [6.52, 7.84, 4.0], [9.45, 4.28, 9.47], [1.01, 2.17, 2.5], [5.29, 2.47, 4.71], [4.72, 7.78, 5.86], [7.94, 3.1, 5.89], [2.59, 6.96, 3.95], [0.63, 4.29, 0.58], [0.7, 8.71, 10.66], [1.92, 4.46, 8.9], [2.3, 3.02, 6.73], [7.11, 4.51, 0.24], [6.63, 4.38, 7.74], [3.48, 7.3, 1.43], [10.01, 0.08, 9.09], [10.59, 4.62, 6.65], [9.03, 6.19, 0.89], [2.77, 3.22, 4.29], [4.78, 9.99, 7.9], [3.38, 8.45, 9.7], [9.57, 1.81, 0.83], [5.57, 9.3, 10.4], [2.57, 9.84, 1.54], [7.36, 10.33, 8.0], [7.71, 2.46, 9.0], [10.28, 8.54, 7.66], [6.49, 7.02, 0.61], [6.34, 1.13, 10.54], [2.11, 9.13, 6.0], [10.36, 2.23, 7.56]], "Si": [[9.86, 5.81, 5.77], [4.31, 9.76, 9.43], [6.03, 0.03, 7.14], [6.27, 6.19, 3.82], [3.34, 6.26, 2.71], [1.57, 6.05, 8.91], [3.63, 10.39, 2.57], [2.13, 0.08, 6.02], [8.78, 1.47, 2.22], [6.15, 8.51, 5.42], [7.49, 5.8, 1.13], [0.32, 1.47, 3.81], [0.35, 1.06, 8.46], [3.63, 2.64, 5.52]]}}, "density": {"method": "The volume that VASP's r²SCAN+rVV10 gave after the learned potential's quench.", "known_error": "It was 4% from the measured density (root mean square) in 45 oxide glasses and dense films.", "g_per_cm3": 3.92}, "thermal_conductivity": {"method": "Calculated by the harmonic theory of Allen and Feldman, in r²SCAN+rVV10 without spin, by our plane-wave PAW DFT code. That relaxed the cell's atoms again at its volume, to 0.003 eV/Å, and found its force constants by perturbation theory, at 500 eV and Γ. They were interpolated to 4×4×4 wavevectors, with the long-ranged forces of the Born charges. A mode's diffusivity sums its couplings to the others by the heat flux, and we gave that sum's delta function a Gaussian's standard deviation of 1.5 meV, which is four spacings of the lower half of the modes. The modes have Bose–Einstein statistics, and the structure is frozen at every temperature. Anharmonicity, the long free paths of sound waves, any electrons' heat and a film's interfaces are left out.", "known_error": "It usually reads low, and it failed its check on films. For about 55 bulk oxide glasses at room temperature, it gave a median 0.8 of the measured value, and 0.65 to 1.1 for eight in ten. About a quarter of those were measured as diffusivities, which we multiplied by our own heat capacities. For 19 oxide and nitride films the median was 0.8 too, but that range was 0.5 to 1.6, and it predicted the changes between one laboratory's films no better than assuming none. In–Zn and In–Ga–Zn oxides read 0.45 to 0.75, and no oxide of Hf or Zr could be checked. Other temperatures are nearly unchecked, and the cold values can be much lower still, as Si₃N₄'s was at 100 K.", "at_300_k_w_per_m_k": 0.889, "along_x_y_and_z_at_300_k_w_per_m_k": [0.882, 0.862, 0.924], "by_temperature_w_per_m_k": {"100 K": 0.373, "150 K": 0.559, "200 K": 0.702, "250 K": 0.809, "300 K": 0.889, "400 K": 0.996, "500 K": 1.06, "600 K": 1.1}}, "dielectric_response": {"method": "Perturbation theory in r²SCAN+rVV10 by our DFT code, on a shifted 2×2×2 mesh, with the ions' part from the harmonic modes at Γ. One soft mode can dominate that part in a cell.", "known_error": "These weren't themselves checked against measurements. In 356 oxide cells both constants were a median 2% above those of a method in VASP, whose static constant erred by about 25% against measured oxides. That one was 1.6 to 1.8 times too high for five of nine films with much La or Zr, and only 0.4 to 0.6 of the four highest measured constants, those of Nb₂O₅, SrTa₂O₆, LaLuO₃ and a bismuth borate.", "electronic_dielectric_constant": 2.77, "static_dielectric_constant": 7.68, "mean_born_charges_e": {"Al": 2.82, "Hf": 4.36, "O": -1.82, "Si": 3.25}}, "run_times": ["r²SCAN+rVV10 relaxation, perturbation theory with a field and Allen–Feldman sums in our DFT code (100 atoms): 400 s on 16 vCPUs (AMD EPYC)."]}